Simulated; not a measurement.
{"material": "amorphous Lu₂O₃ on InSb", "family": "amorphous insulators on silicon, germanium and other cubic channels", "design": {"channel": "InSb", "host": "Lu", "guest": null, "share": 0.4, "nitrogen": 0}, "what": "one periodic stack of amorphous Lu₂O₃ and InSb(001), with two interfaces", "formula": "In48Lu70O117Sb40", "method": "A stack is periodic, with two abrupt interfaces on InSb(001), and has no native oxide, interlayer, hydrogen or fixed charge. Both of the channel's faces end in In. The insulator has just enough extra anions to take the electrons of the faces' cut bonds. The insulator was melted and quenched between the faces by the learned potential PET-MAD, with every mass set to 25 u, under restraints that keep the channel whole, its back bonds free of anions, the anions apart and the film unpolarised. Then r²SCAN relaxed it for up to about eight steps at one k-point, with the channel's inner planes held, and lined up the two sides by the potentials at their atoms. The insulator's edges are medians over 6 cells of the glass alone, which PET-MAD quenched and r²SCAN relaxed. They are from PBE0 with 1/ε∞ of exact exchange, in one snapshot of PET-MAD's zero-point and 300 K vibrations. The channel's edges are HSE06's at r²SCAN's lattice, with the valence edge raised as spin–orbit coupling raises r²SCAN's. The code is our DFT code, but for the channel's lattice and spin–orbit shift and the glass's ε∞, which are VASP's.", "check_against_measurements": {"summary": "This method failed its check, against internal photoemission from one group on 12 channels and photoemission from seven groups on silicon. Between channels, a change in the insulator's conduction edge over the channel's valence edge was 0.68 eV off (root mean square), where 0.5 was allowed and predicting no change gives 0.70. A change of insulator was 0.69 eV off for electrons, against 0.64, and 0.87 for holes, against 0.92. Without silica, both were about twice as far off as predicting no change. Against internal photoemission, the conduction edges of insulators other than silica lay 0.5 eV too low on silicon, on average, and 0.5 eV too high on germanium. Barriers for holes were 0.7 eV too high on average, and Al₂O₃'s and HfO₂'s on silicon 0.9 to 2.3 eV too high. Nine of the alloy channels weren't compared, SiGe among them. The channel's gap, which the barrier for electrons subtracts, is unchecked, as are the density, the permittivity and the bonds.", "properties": {}}, "caveats": ["The potential feels no long-range field, and it sets where the ions near the interface end up, and so the interface's dipole. Melting eight pairs again in r²SCAN moved their mean barriers by up to 0.7 eV, and the standard errors leave that out.", "A stack has a gap if r²SCAN gives it over 0.3 eV at its one k-point. The others are averaged in, and the mean is unsound if they are the majority.", "By our own rule, a cell is partly crystallised if its cations' strongest Bragg peak is over half a perfect crystal's. Glassy ones have 0.15 to 0.4 of it, and some lie between.", "The hybrid's gaps of these glasses can miss those of real films by about 2 eV either way. Silica's is 9.9 eV against a measured 8.9 (Afanas'ev and Stesmans, 2000)."], "caution": "Some of these results are doubtful; see the notes after them.", "this_stack": {"electron_barrier_ev": 3.173, "hole_barrier_ev": 2.305, "r2scan_gap_at_one_k_point_ev": 0.975}, "mean_of_all_stacks": {"electron_barrier_ev": 2.969, "hole_barrier_ev": 2.509, "percent_with_a_gap": 100.0}, "partly_crystallised": false, "strongest_bragg_peak_of_the_cations": 0.307, "mean_atom_of_the_channel_faces": {"bonds_to_insulator_anions": 2.125, "bonds_to_insulator_cations": 0.188, "bonds_along_the_face": 0.0, "share_with_under_four_bonds": 0.062}, "largest_force_left_ev_angstrom": 0.039, "quench_ps": 14.4, "structure_from_learned_potential": {"lattice_angstrom": [[13.113, 0.0, 0.0], [0.0, 13.113, 0.0], [0.0, 0.0, 33.62]], "sites_fractional": [["In", 0.0516, 0.0274, 0.487], ["In", 0.2097, 0.2556, 0.4864], ["In", 0.9872, 0.4841, 0.4784], ["In", 0.1998, 0.678, 0.4926], ["In", 0.5292, 0.0431, 0.4804], ["In", 0.7544, 0.2173, 0.4821], ["In", 0.5274, 0.5272, 0.489], ["In", 0.734, 0.7528, 0.4854], ["Sb", 0.1183, 0.3774, 0.4297], ["Sb", 0.3588, 0.1346, 0.4427], ["Sb", 0.1289, 0.8571, 0.4429], ["Sb", 0.3734, 0.6225, 0.4425], ["Sb", 0.6331, 0.3743, 0.4442], ["Sb", 0.8917, 0.1094, 0.4359], ["Sb", 0.6222, 0.8852, 0.4361], ["Sb", 0.8716, 0.6341, 0.4388], ["In", 0.9925, 0.2443, 0.3865], ["In", 0.2486, 0.9935, 0.3919], ["In", 0.0008, 0.7521, 0.3895], ["In", 0.2574, 0.506, 0.3882], ["In", 0.501, 0.2546, 0.393], ["In", 0.7534, 0.0015, 0.388], ["In", 0.496, 0.7487, 0.3904], ["In", 0.7478, 0.5, 0.3914], ["Sb", 0.125, 0.125, 0.3413], ["Sb", 0.375, 0.375, 0.3413], ["Sb", 0.125, 0.625, 0.3413], ["Sb", 0.375, 0.875, 0.3413], ["Sb", 0.625, 0.125, 0.3413], ["Sb", 0.875, 0.375, 0.3413], ["Sb", 0.625, 0.625, 0.3413], ["Sb", 0.875, 0.875, 0.3413], ["In", 0.0, 0.0, 0.2925], ["In", 0.25, 0.25, 0.2925], ["In", 0.0, 0.5, 0.2925], ["In", 0.25, 0.75, 0.2925], ["In", 0.5, 0.0, 0.2925], ["In", 0.75, 0.25, 0.2925], ["In", 0.5, 0.5, 0.2925], ["In", 0.75, 0.75, 0.2925], ["Sb", 0.125, 0.375, 0.2438], ["Sb", 0.375, 0.125, 0.2438], ["Sb", 0.125, 0.875, 0.2438], ["Sb", 0.375, 0.625, 0.2438], ["Sb", 0.625, 0.375, 0.2438], ["Sb", 0.875, 0.125, 0.2438], ["Sb", 0.625, 0.875, 0.2438], ["Sb", 0.875, 0.625, 0.2438], ["In", 0.0, 0.25, 0.195], ["In", 0.25, 0.0, 0.195], ["In", 0.0, 0.75, 0.195], ["In", 0.25, 0.5, 0.195], ["In", 0.5, 0.25, 0.195], ["In", 0.75, 0.0, 0.195], ["In", 0.5, 0.75, 0.195], ["In", 0.75, 0.5, 0.195], ["Sb", 0.125, 0.125, 0.1463], ["Sb", 0.375, 0.375, 0.1463], ["Sb", 0.125, 0.625, 0.1463], ["Sb", 0.375, 0.875, 0.1463], ["Sb", 0.625, 0.125, 0.1463], ["Sb", 0.875, 0.375, 0.1463], ["Sb", 0.625, 0.625, 0.1463], ["Sb", 0.875, 0.875, 0.1463], ["In", 0.0098, 0.9954, 0.0938], ["In", 0.2378, 0.258, 0.098], ["In", 0.9951, 0.5067, 0.0975], ["In", 0.2349, 0.7649, 0.0946], ["In", 0.4934, 0.0069, 0.0986], ["In", 0.7465, 0.2526, 0.0982], ["In", 0.4997, 0.5009, 0.0997], ["In", 0.7446, 0.7562, 0.0993], ["Sb", 0.1113, 0.3773, 0.0454], ["Sb", 0.3666, 0.1344, 0.0492], ["Sb", 0.1327, 0.8925, 0.0337], ["Sb", 0.3684, 0.6253, 0.0554], ["Sb", 0.6265, 0.3837, 0.0507], ["Sb", 0.874, 0.1312, 0.0482], ["Sb", 0.6189, 0.8827, 0.0521], ["Sb", 0.8708, 0.6386, 0.0514], ["In", 0.944, 0.2913, 0.9984], ["In", 0.2916, 0.0419, 0.98], ["In", 0.9642, 0.7788, 0.9977], ["In", 0.2713, 0.4824, 0.0057], ["In", 0.4681, 0.2901, 0.0086], ["In", 0.7597, 0.988, 0.005], ["In", 0.5169, 0.7281, 0.0111], ["In", 0.7326, 0.5275, 0.0031], ["O", 0.1016, 0.367, 0.9378], ["Lu", 0.631, 0.947, 0.7502], ["Lu", 0.7639, 0.5584, 0.6405], ["Lu", 0.5861, 0.7988, 0.6646], ["O", 0.4394, 0.4644, 0.8052], ["O", 0.5974, 0.8133, 0.9032], ["O", 0.7253, 0.7977, 0.5465], ["Lu", 0.5573, 0.1269, 0.9217], ["O", 0.5594, 0.3596, 0.8667], ["O", 0.0222, 0.8181, 0.8854], ["O", 0.2246, 0.3396, 0.54], ["O", 0.4805, 0.7238, 0.8251], ["O", 0.7046, 0.0429, 0.5769], ["Lu", 0.3039, 0.0743, 0.8807], ["Lu", 0.7293, 0.2104, 0.7496], ["O", 0.0361, 0.2534, 0.6792], ["O", 0.6765, 0.8896, 0.8103], ["O", 0.9418, 0.9942, 0.5289], ["O", 0.0757, 0.5473, 0.6044], ["Lu", 0.4006, 0.3064, 0.8486], ["O", 0.4915, 0.2821, 0.5621], ["Lu", 0.9022, 0.6744, 0.7842], ["O", 0.0949, 0.1677, 0.5113], ["Lu", 0.7049, 0.5021, 0.8187], ["O", 0.4858, 0.3556, 0.652], ["Lu", 0.9481, 0.1865, 0.8083], ["O", 0.6145, 0.5888, 0.8604], ["O", 0.5343, 0.6535, 0.6988], ["O", 0.3311, 0.4298, 0.6026], ["Lu", 0.0991, 0.7074, 0.634], ["Lu", 0.9635, 0.5933, 0.5606], ["O", 0.3356, 0.8624, 0.5775], ["O", 0.838, 0.2985, 0.7109], ["O", 0.2319, 0.2414, 0.6267], ["O", 0.0407, 0.051, 0.6955], ["O", 0.7, 0.3296, 0.7938], ["Lu", 0.3842, 0.8366, 0.8034], ["O", 0.5697, 0.9607, 0.6898], ["O", 0.6091, 0.5437, 0.6232], ["O", 0.3809, 0.4295, 0.8895], ["O", 0.2389, 0.2767, 0.8773], ["Lu", 0.8392, 0.4574, 0.7317], ["Lu", 0.934, 0.6815, 0.8959], ["Lu", 0.3259, 0.4621, 0.7597], ["Lu", 0.0423, 0.9063, 0.5656], ["Lu", 0.4958, 0.072, 0.8207], ["Lu", 0.9628, 0.9747, 0.75], ["Lu", 0.8654, 0.0793, 0.5747], ["O", 0.826, 0.6319, 0.7257], ["Lu", 0.3416, 0.2081, 0.7585], ["Lu", 0.5457, 0.3611, 0.772], ["O", 0.3066, 0.097, 0.8101], ["O", 0.2766, 0.6288, 0.5439], ["Lu", 0.8586, 0.3483, 0.5732], ["O", 0.8268, 0.1657, 0.8506], ["O", 0.8561, 0.5106, 0.7923], ["O", 0.7119, 0.2472, 0.9162], ["Lu", 0.5425, 0.4834, 0.6899], ["O", 0.9725, 0.018, 0.8132], ["O", 0.1583, 0.4519, 0.7681], ["Lu", 0.6309, 0.1951, 0.5686], ["O", 0.9062, 0.4563, 0.5304], ["O", 0.5174, 0.2585, 0.9521], ["O", 0.6931, 0.1476, 0.6941], ["O", 0.4798, 0.9493, 0.7724], ["O", 0.1244, 0.8647, 0.622], ["Lu", 0.6379, 0.7529, 0.8407], ["O", 0.5067, 0.5401, 0.5509], ["Lu", 0.0883, 0.3252, 0.7338], ["Lu", 0.6865, 0.2652, 0.8533], ["O", 0.7768, 0.7217, 0.8975], ["O", 0.8408, 0.8681, 0.9752], ["O", 0.9572, 0.7745, 0.6571], ["O", 0.9886, 0.7492, 0.5735], ["O", 0.6597, 0.0872, 0.7822], ["Lu", 0.3279, 0.6547, 0.9318], ["O", 0.804, 0.217, 0.5422], ["O", 0.1213, 0.9362, 0.7612], ["Lu", 0.0232, 0.505, 0.9567], ["O", 0.0622, 0.6598, 0.7669], ["Lu", 0.3812, 0.707, 0.5812], ["Lu", 0.3113, 0.3771, 0.6669], ["Lu", 0.0255, 0.3951, 0.6457], ["O", 0.8933, 0.9332, 0.6033], ["O", 0.9157, 0.2607, 0.9382], ["O", 0.6788, 0.8083, 0.7219], ["O", 0.825, 0.1669, 0.6327], ["O", 0.4858, 0.974, 0.5334], ["Lu", 0.9933, 0.9762, 0.8751], ["Lu", 0.1499, 0.0514, 0.8035], ["Lu", 0.2093, 0.4926, 0.5671], ["O", 0.1648, 0.7063, 0.6934], ["O", 0.9882, 0.4624, 0.7093], ["O", 0.6753, 0.4818, 0.9429], ["Lu", 0.0882, 0.2078, 0.9157], ["O", 0.6864, 0.3409, 0.5959], ["O", 0.4188, 0.8261, 0.6677], ["O", 0.6185, 0.5077, 0.7608], ["Lu", 0.4075, 0.9581, 0.71], ["O", 0.1073, 0.1905, 0.7737], ["O", 0.4258, 0.12, 0.7171], ["Lu", 0.3383, 0.2691, 0.5773], ["Lu", 0.1723, 0.7848, 0.7525], ["O", 0.8633, 0.4211, 0.6322], ["O", 0.9914, 0.6253, 0.8394], ["O", 0.4293, 0.7647, 0.9632], ["O", 0.2144, 0.1095, 0.9348], ["O", 0.2945, 0.3255, 0.7986], ["Lu", 0.3534, 0.6838, 0.6971], ["O", 0.7306, 0.6703, 0.8], ["O", 0.1632, 0.9457, 0.5267], ["O", 0.2958, 0.8012, 0.9092], ["Lu", 0.6361, 0.6411, 0.5661], ["Lu", 0.7499, 0.0224, 0.8309], ["Lu", 0.1783, 0.8198, 0.8702], ["Lu", 0.528, 0.4176, 0.594], ["Lu", 0.6319, 0.6383, 0.9224], ["O", 0.1648, 0.9775, 0.8617], ["O", 0.6282, 0.0922, 0.8632], ["Lu", 0.9076, 0.1537, 0.6892], ["O", 0.4843, 0.2245, 0.7983], ["O", 0.0116, 0.3069, 0.5901], ["O", 0.2231, 0.7702, 0.8143], ["O", 0.068, 0.1806, 0.8533], ["Lu", 0.5129, 0.4124, 0.9265], ["O", 0.0896, 0.5716, 0.5157], ["O", 0.4743, 0.5886, 0.9186], ["O", 0.6775, 0.8858, 0.6239], ["O", 0.9834, 0.078, 0.9216], ["O", 0.7451, 0.7157, 0.6525], ["Lu", 0.1763, 0.1394, 0.6737], ["Lu", 0.119, 0.1887, 0.5755], ["O", 0.1194, 0.4556, 0.8511], ["O", 0.623, 0.1511, 0.5041], ["Lu", 0.948, 0.4601, 0.8416], ["O", 0.4177, 0.0184, 0.9382], ["O", 0.9301, 0.5087, 0.906], ["Lu", 0.8364, 0.7922, 0.7005], ["O", 0.5378, 0.756, 0.5883], ["O", 0.275, 0.6032, 0.8699], ["Lu", 0.6658, 0.6535, 0.7411], ["Lu", 0.7457, 0.8725, 0.9228], ["Lu", 0.4436, 0.8696, 0.9142], ["Lu", 0.1208, 0.5612, 0.721], ["O", 0.0457, 0.0642, 0.6036], ["O", 0.8071, 0.6194, 0.5824], ["O", 0.285, 0.7009, 0.6311], ["O", 0.714, 0.4683, 0.6881], ["O", 0.2097, 0.5491, 0.9529], ["Lu", 0.1601, 0.5966, 0.8159], ["O", 0.9071, 0.8248, 0.7571], ["O", 0.8261, 0.9652, 0.8834], ["O", 0.5797, 0.1494, 0.6279], ["Lu", 0.526, 0.2083, 0.6833], ["O", 0.4402, 0.1595, 0.8755], ["O", 0.792, 0.4028, 0.8611], ["O", 0.2802, 0.1252, 0.5605], ["Lu", 0.4438, 0.5706, 0.8528], ["O", 0.4181, 0.3446, 0.7301], ["O", 0.6165, 0.3139, 0.7161], ["O", 0.9964, 0.6684, 0.9546], ["O", 0.8578, 0.9632, 0.6908], ["O", 0.9886, 0.3411, 0.7987], ["Lu", 0.8055, 0.3885, 0.9239], ["O", 0.2762, 0.0058, 0.6724], ["O", 0.2661, 0.6174, 0.7576], ["O", 0.331, 0.8212, 0.741], ["Lu", 0.6937, 0.0403, 0.6461], ["Lu", 0.7354, 0.3092, 0.6601], ["O", 0.3726, 0.5173, 0.6961], ["O", 0.3965, 0.4129, 0.98], ["Lu", 0.612, 0.904, 0.5669], ["Lu", 0.283, 0.8749, 0.6356], ["O", 0.639, 0.6353, 0.5021], ["O", 0.1661, 0.4422, 0.678], ["O", 0.8757, 0.1249, 0.754], ["Lu", 0.8248, 0.7869, 0.6018], ["O", 0.2341, 0.2555, 0.712], ["O", 0.6996, 0.031, 0.9481], ["Lu", 0.2214, 0.4363, 0.9006], ["Lu", 0.3181, 0.9852, 0.5384], ["O", 0.4049, 0.9439, 0.8554], ["Lu", 0.9952, 0.9422, 0.6517], ["Lu", 0.8272, 0.1276, 0.9161], ["O", 0.8823, 0.4369, 0.9831], ["Lu", 0.1487, 0.3091, 0.823], ["O", 0.6443, 0.6586, 0.9859]]}, "structure_after_r2scan": {"lattice_angstrom": [[13.113, 0.0, 0.0], [0.0, 13.113, 0.0], [0.0, 0.0, 33.62]], "sites_fractional": [["In", 0.0573, 0.0247, 0.4871], ["In", 0.2206, 0.2486, 0.4873], ["In", 0.9917, 0.4788, 0.4779], ["In", 0.2009, 0.6781, 0.4923], ["In", 0.5319, 0.0383, 0.4803], ["In", 0.7521, 0.2155, 0.4831], ["In", 0.5212, 0.5286, 0.4902], ["In", 0.7365, 0.7452, 0.4849], ["Sb", 0.1235, 0.3701, 0.4307], ["Sb", 0.3651, 0.1315, 0.4412], ["Sb", 0.1287, 0.855, 0.4424], ["Sb", 0.3722, 0.6235, 0.4415], ["Sb", 0.6303, 0.374, 0.4454], ["Sb", 0.8916, 0.1097, 0.4369], ["Sb", 0.6269, 0.8819, 0.4361], ["Sb", 0.8739, 0.6288, 0.4383], ["In", 0.9926, 0.2441, 0.3869], ["In", 0.2481, 0.9925, 0.3922], ["In", 0.9997, 0.7509, 0.3893], ["In", 0.2549, 0.5036, 0.3887], ["In", 0.5021, 0.255, 0.3929], ["In", 0.7549, 0.0024, 0.3882], ["In", 0.497, 0.7499, 0.3907], ["In", 0.7458, 0.4979, 0.3919], ["Sb", 0.125, 0.125, 0.3413], ["Sb", 0.375, 0.375, 0.3413], ["Sb", 0.125, 0.625, 0.3413], ["Sb", 0.375, 0.875, 0.3413], ["Sb", 0.625, 0.125, 0.3413], ["Sb", 0.875, 0.375, 0.3413], ["Sb", 0.625, 0.625, 0.3413], ["Sb", 0.875, 0.875, 0.3413], ["In", 0.0, 0.0, 0.2925], ["In", 0.25, 0.25, 0.2925], ["In", 0.0, 0.5, 0.2925], ["In", 0.25, 0.75, 0.2925], ["In", 0.5, 0.0, 0.2925], ["In", 0.75, 0.25, 0.2925], ["In", 0.5, 0.5, 0.2925], ["In", 0.75, 0.75, 0.2925], ["Sb", 0.125, 0.375, 0.2438], ["Sb", 0.375, 0.125, 0.2438], ["Sb", 0.125, 0.875, 0.2438], ["Sb", 0.375, 0.625, 0.2438], ["Sb", 0.625, 0.375, 0.2438], ["Sb", 0.875, 0.125, 0.2438], ["Sb", 0.625, 0.875, 0.2438], ["Sb", 0.875, 0.625, 0.2438], ["In", 0.0, 0.25, 0.195], ["In", 0.25, 0.0, 0.195], ["In", 0.0, 0.75, 0.195], ["In", 0.25, 0.5, 0.195], ["In", 0.5, 0.25, 0.195], ["In", 0.75, 0.0, 0.195], ["In", 0.5, 0.75, 0.195], ["In", 0.75, 0.5, 0.195], ["Sb", 0.125, 0.125, 0.1463], ["Sb", 0.375, 0.375, 0.1463], ["Sb", 0.125, 0.625, 0.1463], ["Sb", 0.375, 0.875, 0.1463], ["Sb", 0.625, 0.125, 0.1463], ["Sb", 0.875, 0.375, 0.1463], ["Sb", 0.625, 0.625, 0.1463], ["Sb", 0.875, 0.875, 0.1463], ["In", 0.0129, 0.9929, 0.0932], ["In", 0.2438, 0.2515, 0.0982], ["In", 0.9995, 0.5029, 0.0975], ["In", 0.2399, 0.7597, 0.0941], ["In", 0.4983, 0.0018, 0.0988], ["In", 0.7532, 0.2459, 0.0981], ["In", 0.5027, 0.4975, 0.1], ["In", 0.7495, 0.7515, 0.0995], ["Sb", 0.119, 0.3719, 0.0472], ["Sb", 0.3721, 0.1267, 0.0495], ["Sb", 0.1385, 0.8867, 0.0344], ["Sb", 0.3735, 0.6202, 0.0544], ["Sb", 0.6328, 0.379, 0.0523], ["Sb", 0.8799, 0.1264, 0.047], ["Sb", 0.6238, 0.8772, 0.0523], ["Sb", 0.8747, 0.6321, 0.0516], ["In", 0.9623, 0.2825, 0.9973], ["In", 0.3059, 0.0295, 0.9796], ["In", 0.9728, 0.77, 0.9985], ["In", 0.2792, 0.4712, 0.0059], ["In", 0.4782, 0.2802, 0.0102], ["In", 0.7669, 0.9789, 0.0052], ["In", 0.5293, 0.7173, 0.0117], ["In", 0.7423, 0.5157, 0.003], ["O", 0.1147, 0.3537, 0.941], ["Lu", 0.64, 0.931, 0.7507], ["Lu", 0.7689, 0.5503, 0.6399], ["Lu", 0.5936, 0.786, 0.664], ["O", 0.4476, 0.4447, 0.8093], ["O", 0.6086, 0.7975, 0.9027], ["O", 0.7283, 0.7924, 0.5452], ["Lu", 0.5676, 0.1169, 0.922], ["O", 0.5663, 0.3367, 0.8706], ["O", 0.0319, 0.8049, 0.8897], ["O", 0.2317, 0.3394, 0.5387], ["O", 0.4864, 0.7102, 0.8259], ["O", 0.7021, 0.0357, 0.5763], ["Lu", 0.3137, 0.054, 0.8795], ["Lu", 0.7355, 0.1977, 0.75], ["O", 0.0404, 0.2388, 0.6778], ["O", 0.6864, 0.8765, 0.8112], ["O", 0.9581, 0.0062, 0.5336], ["O", 0.0777, 0.5472, 0.601], ["Lu", 0.4072, 0.2906, 0.8512], ["O", 0.4964, 0.2849, 0.5605], ["Lu", 0.911, 0.6601, 0.7837], ["O", 0.1031, 0.1639, 0.5102], ["Lu", 0.7122, 0.4901, 0.8177], ["O", 0.4873, 0.349, 0.6525], ["Lu", 0.9568, 0.1695, 0.8104], ["O", 0.6228, 0.5746, 0.8607], ["O", 0.5383, 0.6361, 0.6977], ["O", 0.3405, 0.4259, 0.6016], ["Lu", 0.1125, 0.6882, 0.6371], ["Lu", 0.9672, 0.5948, 0.5583], ["O", 0.3434, 0.8529, 0.5772], ["O", 0.8429, 0.2856, 0.7106], ["O", 0.2336, 0.2367, 0.6242], ["O", 0.0477, 0.0393, 0.6974], ["O", 0.706, 0.3149, 0.7951], ["Lu", 0.3908, 0.823, 0.8044], ["O", 0.576, 0.9447, 0.69], ["O", 0.6219, 0.5377, 0.6172], ["O", 0.3887, 0.4178, 0.8916], ["O", 0.2444, 0.2661, 0.8793], ["Lu", 0.8515, 0.4458, 0.7304], ["Lu", 0.9442, 0.6675, 0.8973], ["Lu", 0.334, 0.4459, 0.763], ["Lu", 0.0511, 0.8995, 0.5663], ["Lu", 0.5089, 0.0577, 0.8212], ["Lu", 0.9696, 0.9606, 0.7507], ["Lu", 0.8581, 0.074, 0.576], ["O", 0.8405, 0.617, 0.7244], ["Lu", 0.3428, 0.1916, 0.7587], ["Lu", 0.5511, 0.3429, 0.7751], ["O", 0.314, 0.0777, 0.8104], ["O", 0.278, 0.6247, 0.5428], ["Lu", 0.8609, 0.3444, 0.5731], ["O", 0.838, 0.1529, 0.8529], ["O", 0.8649, 0.4946, 0.7913], ["O", 0.7257, 0.2361, 0.9184], ["Lu", 0.5401, 0.4614, 0.6965], ["O", 0.9768, 0.0004, 0.8145], ["O", 0.1692, 0.4223, 0.7634], ["Lu", 0.6291, 0.1924, 0.5702], ["O", 0.9107, 0.4513, 0.5298], ["O", 0.5263, 0.2468, 0.954], ["O", 0.6907, 0.1356, 0.6952], ["O", 0.4882, 0.9334, 0.7728], ["O", 0.1317, 0.8439, 0.6211], ["Lu", 0.6446, 0.7383, 0.8391], ["O", 0.4988, 0.5481, 0.5517], ["Lu", 0.0906, 0.2985, 0.7352], ["Lu", 0.6991, 0.2534, 0.8551], ["O", 0.7884, 0.7071, 0.8993], ["O", 0.8482, 0.8579, 0.9768], ["O", 0.9644, 0.7603, 0.6553], ["O", 0.9799, 0.7531, 0.5652], ["O", 0.6693, 0.0718, 0.7828], ["Lu", 0.3388, 0.6443, 0.9338], ["O", 0.8022, 0.2132, 0.5428], ["O", 0.1275, 0.9202, 0.7611], ["Lu", 0.0337, 0.4936, 0.9584], ["O", 0.0701, 0.6403, 0.7668], ["Lu", 0.39, 0.6934, 0.5804], ["Lu", 0.3088, 0.3683, 0.666], ["Lu", 0.0296, 0.3804, 0.6457], ["O", 0.9062, 0.9317, 0.6047], ["O", 0.9295, 0.25, 0.9382], ["O", 0.6858, 0.7907, 0.7225], ["O", 0.8249, 0.1523, 0.6337], ["O", 0.4885, 0.9631, 0.5313], ["Lu", 0.005, 0.9629, 0.8772], ["Lu", 0.1585, 0.0318, 0.8043], ["Lu", 0.2147, 0.4891, 0.568], ["O", 0.1776, 0.6894, 0.6953], ["O", 0.0005, 0.4415, 0.7094], ["O", 0.6862, 0.4698, 0.944], ["Lu", 0.1019, 0.1936, 0.9163], ["O", 0.6892, 0.3311, 0.5981], ["O", 0.4247, 0.8118, 0.6679], ["O", 0.6166, 0.4942, 0.7625], ["Lu", 0.4144, 0.9434, 0.7106], ["O", 0.1204, 0.1721, 0.7752], ["O", 0.431, 0.1056, 0.7179], ["Lu", 0.3433, 0.2654, 0.5761], ["Lu", 0.1781, 0.7689, 0.7536], ["O", 0.8669, 0.411, 0.6335], ["O", 0.9967, 0.6146, 0.8397], ["O", 0.4426, 0.7535, 0.9641], ["O", 0.2271, 0.0925, 0.9342], ["O", 0.3035, 0.3082, 0.8005], ["Lu", 0.3626, 0.671, 0.6972], ["O", 0.7364, 0.6537, 0.7979], ["O", 0.1702, 0.9363, 0.525], ["O", 0.3059, 0.7933, 0.9125], ["Lu", 0.643, 0.637, 0.5658], ["Lu", 0.7624, 0.0085, 0.8315], ["Lu", 0.1873, 0.8012, 0.8732], ["Lu", 0.5251, 0.4181, 0.5952], ["Lu", 0.6423, 0.6267, 0.9225], ["O", 0.1747, 0.9579, 0.8625], ["O", 0.64, 0.0809, 0.864], ["Lu", 0.9122, 0.1386, 0.689], ["O", 0.4877, 0.207, 0.7991], ["O", 0.0102, 0.292, 0.5895], ["O", 0.2285, 0.7584, 0.8158], ["O", 0.0802, 0.1585, 0.8542], ["Lu", 0.5226, 0.4002, 0.9277], ["O", 0.0919, 0.5712, 0.5128], ["O", 0.4844, 0.5775, 0.9195], ["O", 0.6853, 0.8768, 0.6232], ["O", 0.9955, 0.0647, 0.9241], ["O", 0.7512, 0.7071, 0.6526], ["Lu", 0.1777, 0.1222, 0.6692], ["Lu", 0.1236, 0.1781, 0.5756], ["O", 0.1308, 0.4444, 0.8501], ["O", 0.622, 0.1476, 0.5047], ["Lu", 0.957, 0.4476, 0.8414], ["O", 0.4341, 0.0049, 0.9405], ["O", 0.946, 0.4948, 0.9066], ["Lu", 0.8459, 0.7794, 0.7004], ["O", 0.5443, 0.7504, 0.5892], ["O", 0.2819, 0.5962, 0.8725], ["Lu", 0.6766, 0.6313, 0.7369], ["Lu", 0.7562, 0.8588, 0.9233], ["Lu", 0.4566, 0.8575, 0.9149], ["Lu", 0.1329, 0.5391, 0.7214], ["O", 0.0824, 0.054, 0.6125], ["O", 0.8134, 0.6155, 0.582], ["O", 0.2923, 0.6852, 0.6303], ["O", 0.715, 0.4662, 0.6897], ["O", 0.218, 0.539, 0.9542], ["Lu", 0.1694, 0.5884, 0.8177], ["O", 0.9182, 0.8089, 0.7569], ["O", 0.8371, 0.9522, 0.8848], ["O", 0.5744, 0.1392, 0.628], ["Lu", 0.5264, 0.1997, 0.6847], ["O", 0.4481, 0.142, 0.8764], ["O", 0.8018, 0.3932, 0.8618], ["O", 0.2863, 0.1236, 0.556], ["Lu", 0.4516, 0.5582, 0.854], ["O", 0.4276, 0.3312, 0.7313], ["O", 0.6221, 0.3054, 0.7166], ["O", 0.003, 0.6558, 0.9572], ["O", 0.8689, 0.9476, 0.6927], ["O", 0.9982, 0.3236, 0.801], ["Lu", 0.8173, 0.3769, 0.9247], ["O", 0.2827, 0.9917, 0.6721], ["O", 0.2706, 0.5984, 0.7641], ["O", 0.3379, 0.8041, 0.7418], ["Lu", 0.6885, 0.0313, 0.6467], ["Lu", 0.7379, 0.3019, 0.661], ["O", 0.37, 0.5035, 0.6996], ["O", 0.4056, 0.4021, 0.982], ["Lu", 0.6138, 0.8951, 0.5666], ["Lu", 0.2901, 0.8611, 0.6353], ["O", 0.6423, 0.6265, 0.5012], ["O", 0.1703, 0.4479, 0.6673], ["O", 0.8839, 0.1145, 0.7549], ["Lu", 0.8319, 0.7837, 0.6016], ["O", 0.2385, 0.2444, 0.7093], ["O", 0.7083, 0.0189, 0.9484], ["Lu", 0.2293, 0.4256, 0.9015], ["Lu", 0.3229, 0.9769, 0.5386], ["O", 0.4162, 0.9279, 0.8564], ["Lu", 0.0083, 0.9284, 0.6532], ["Lu", 0.8387, 0.115, 0.9176], ["O", 0.892, 0.4269, 0.9844], ["Lu", 0.1581, 0.2928, 0.8245], ["O", 0.6557, 0.6486, 0.9864]]}, "definitions": "The barrier for holes is the channel's valence edge less the insulator's, and that for electrons is the insulator's conduction edge less the channel's. By our own rule, the glass's valence edge passes over one filled level for every 20 anions, which in oxides usually puts it 0.2 to 0.7 eV under the highest, and with nitrogen can put it further. Its conduction edge passes over up to as many empty levels that are spread over fewer than ten atoms.", "notes_on_the_results": {"caveats": ["The channel has next to no gap in this calculation, and any that the real one has would lower the barrier for electrons."]}, "run_times": ["r²SCAN and HSE06 on the channel's crystal in our DFT code (8 atoms): 59 s on 16 vCPUs (AMD EPYC).", "melt, quench and vibrations of the glass with PET-MAD, 6 runs (100 atoms): 776 to 1,995 s each on 4 vCPUs (AMD EPYC, Intel Xeon).", "r²SCAN relaxation of the glass in our DFT code, 6 runs (100 atoms): 135 to 831 s each on 16 vCPUs (AMD EPYC).", "levels of the glass in our DFT code, once with HSE06 and twice with dielectric-dependent PBE0, 6 runs (100 atoms): 531 to 915 s each on 16 vCPUs (AMD EPYC, Intel Xeon).", "melt and quench of the insulator on the channel with PET-MAD, 10 runs (275 atoms): 845 to 1,840 s each on 16 vCPUs (AMD EPYC, Intel Xeon).", "r²SCAN relaxation of the stack in our DFT code, 10 runs (275 atoms): 967 to 2,506 s each on 16 vCPUs (AMD EPYC, Intel Xeon)."]}